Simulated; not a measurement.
{"formula": "La2MgIr4Sn3", "space_group": "P-4m2", "property": "relaxed structure and formation energy", "method": {"name": "r²SCAN", "program": "our DFT code", "known_error": "On alloys and other crystals with few anions or none in our tests, it missed measured formation enthalpies by 0.05 eV per atom and volumes by 1.5% on average. Its competing phases and elements may have used any of our builds. Put on one zero, their energies agreed within 0.13 meV per atom in nine of ten, but about one magnetic run in fifty ended in another state."}, "notes": ["A learned potential took the relaxation's first steps, and DFT finished it. No distortion of lower symmetry was looked for, except any that an order of spins or orbitals brings, so the crystal may be unstable against one.", "The values with spin–orbit coupling rest on a further run, with no atom moved. All the others leave it out. In our tests on six compounds, our DFT code and VASP differed by 0.01 eV per atom on average in the coupling's effect on the formation energy.", "The hull is built from a list of measured and predicted phases of these elements, in the same method. Most of those were relaxed by a learned potential and then loosely by DFT, which in a few left the potential's cell as it was.", "In our tests the cohesive energies of 22 transition metals missed by 0.4 eV per atom on average, and a compound carries its elements' errors in proportion.", "The states at the Fermi level are averaged over about 0.1 eV.", "A label such as Ir1 counts that element's sites, in the structure's order.", "The formation energy is relative to double hcp La, hcp Mg, fcc Ir and grey Sn.", "Our list of phases has no other structure of this formula, so none was compared.", "r²SCAN puts grey tin, the reference for Sn, about 0.1 eV per atom too far below white tin, the metal (against the real difference in Mehl et al., arXiv:2010.07168). So a metal's formation energy can be about 0.1 eV too high for each Sn atom, as our fit to measured intermetallics also finds, with a wide scatter. That changes its energy above the hull only where elemental Sn is a competing phase."], "structure": {"cell": {"a": 4.376, "c": 11.255}, "sites": [["La", "2g", 0, 0.5, 0.2507], ["Mg", "1a", 0, 0, 0], ["Ir", "1c", 0.5, 0.5, 0.5], ["Ir", "1d", 0, 0, 0.5], ["Ir", "2g", 0, 0.5, 0.8611], ["Sn", "1b", 0.5, 0.5, 0], ["Sn", "2g", 0, 0.5, 0.6284]], "relaxed_in": "r²SCAN", "before_relaxation": {"source": "a calculated one from the Alexandria database", "space_group": "P-4m2", "cell": {"a": 4.378, "c": 11.421}, "sites": [["La", "2g", 0, 0.5, 0.2512], ["Mg", "1a", 0, 0, 0], ["Ir", "1c", 0.5, 0.5, 0.5], ["Ir", "1d", 0, 0, 0.5], ["Ir", "2g", 0, 0.5, 0.8598], ["Sn", "1b", 0.5, 0.5, 0], ["Sn", "2g", 0, 0.5, 0.629]]}}, "values": {"formation_energy_eV_per_atom": -0.658, "energy_above_hull_meV_per_atom": 37, "cohesive_energy_eV_per_atom": 5.44, "band_gap_eV": 0.0, "states_at_fermi_level_per_eV_per_atom": 0.58, "unenhanced_sommerfeld_coefficient_mJ_per_K2_per_mol_of_atoms": 1.36, "density_g_per_cm3": 11.0, "volume_Å3_per_atom": 21.55, "magnetic_order": "none", "formation_energy_with_spin_orbit_eV_per_atom": -0.642, "band_gap_with_spin_orbit_eV": 0.0, "states_at_fermi_level_with_spin_orbit_per_eV_per_atom": 0.59, "dimensions_of_bonding": 3, "is_polar": false, "nearest_neighbours_Å": {"Ir–Sn": 2.62, "Mg–Ir": 2.69, "La–Ir": 3.34}, "neighbours": {"La": "8 Ir (4 at 3.34 and 4 at 3.56 Å), 6 Sn (4 at 3.38 and 2 at 3.57 Å) and 2 Mg at 3.57 Å [1 more Sn at 4.25 Å]", "Mg": "4 Ir at 2.69 Å, 4 Sn at 3.09 Å and 4 La at 3.57 Å [distorted cuboctahedron]", "Ir1 and Ir2": "4 Sn at 2.62 Å, 4 Ir at 3.09 Å and 4 La at 3.56 Å", "Ir3": "3 Sn (1 at 2.62 and 2 at 2.69 Å), 2 Mg at 2.69 Å and 4 La at 3.34 Å", "Sn1": "4 Ir at 2.69 Å, 4 Mg at 3.09 Å and 4 La at 3.57 Å [distorted cuboctahedron]", "Sn2": "5 Ir at 2.62 Å and 4 La at 3.38 Å"}, "lowest_mixture_of_other_formulas": [{"formula": "LaIrSn", "space_group": "P-62m", "share_of_atoms": 0.45, "formation_energy_eV_per_atom": -0.883, "structure_is_from": "the Materials Project"}, {"formula": "Mg2Ir3Sn", "space_group": "P-3m1", "share_of_atoms": 0.3, "formation_energy_eV_per_atom": -0.427, "structure_is_by_analogy": true}, {"formula": "LaIr2Sn2", "space_group": "P4/nmm", "share_of_atoms": 0.25, "formation_energy_eV_per_atom": -0.68, "structure_is_by_analogy": true}], "energy_above_that_mixture_meV_per_atom": 37}, "notes_on_the_results": {"notes": ["No lower state came from starting with parallel or opposed spins."]}, "run_times": {"relaxation_and_ground_state": ["The learned potential PET-MAD, first guess at the structure, which DFT may not use (10 atoms): 13 s on 4 vCPUs (AMD EPYC).", "Our DFT code, r²SCAN single point, 10 runs: from 13 s (10 atoms, 144 k-points, light settings) to 55 s (20 atoms, 72 k-points, spin-polarised, light settings) on 4 vCPUs (AMD EPYC), summing to 4.9 min.", "Our DFT code, r²SCAN single point (20 atoms, 72 k-points, spin-polarised, light settings): 28 s on 16 vCPUs (AMD EPYC).", "Our DFT code, r²SCAN relaxation (10 atoms, 196 k-points, 6 steps): 17 s on 16 vCPUs (AMD EPYC).", "Our DFT code, r²SCAN single point with band energies (10 atoms, 196 k-points, bands at 121 k-points): 15 s on 16 vCPUs (AMD EPYC).", "Our DFT code, r²SCAN single point with density of states (10 atoms, 147 k-points, 1,176-point k-mesh for the density of states): 14 s on 16 vCPUs (AMD EPYC).", "Our DFT code, r²SCAN+SOC single point with density of states (10 atoms, 147 k-points, 1,176-point k-mesh for the density of states): 43 s on 16 vCPUs (AMD EPYC).", "Together these used 52 vCPU-minutes."]}}